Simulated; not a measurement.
{"formula": "Zn2In2S5", "space_group": "R3m", "property": "electric field gradients and quadrupole couplings", "method": {"name": "r²SCAN+rVV10", "program": "dft", "known_error": "In our tests on 74 crystals, 83 quadrupole couplings of various elements lay typically 10% from the measured ones, and within 25% four times in five, though small ones can be far off."}, "notes": ["The gradients are for atoms at rest. Vzz is the tensor's principal value of largest size. A coupling is the size of eQVzz/h, for the isotope's tabulated quadrupole moment Q (Stone, IAEA, INDC(NDS)-0833, 2021). A site's number counts its element's sites in the structure's order.", "Spin–orbit coupling is left out, which can move the gradients at and beside In. In our tests it moved some heavy elements' by next to nothing, and Bi's in Bi₂Se₃ by over half."], "caution": "The crystal's structure or ground state is in some doubt; see the notes after the results.", "structure": {"cell": {"a": 3.864, "c": 45.492}, "sites": [["Zn", "3a", 0, 0, 0], ["Zn", "3a", 0, 0, 0.1691], ["In", "3a", 0, 0, 0.407], ["In", "3a", 0, 0, 0.585], ["S", "3a", 0, 0, 0.0961], ["S", "3a", 0, 0, 0.2233], ["S", "3a", 0, 0, 0.3522], ["S", "3a", 0, 0, 0.4886], ["S", "3a", 0, 0, 0.951]], "relaxed_in": "r²SCAN+rVV10", "starting_structure": "a calculated one from the Materials Project"}, "values": {"sites": {"Zn1": {"Vzz_1e21_V_per_m2": -4.82, "asymmetry": 0.0, "isotope": "67Zn", "quadrupole_coupling_size_MHz": 14.2, "highest_NQR_line_MHz": 4.26}, "Zn2": {"Vzz_1e21_V_per_m2": 5.88, "asymmetry": 0.0, "isotope": "67Zn", "quadrupole_coupling_size_MHz": 17.4, "highest_NQR_line_MHz": 5.21}, "In1": {"Vzz_1e21_V_per_m2": 0.67, "asymmetry": 0.0, "Vzz_axis": "along c (towards a neighbouring S)", "isotope": "115In", "quadrupole_coupling_size_MHz": 12.4, "highest_NQR_line_MHz": 2.07}, "In2": {"Vzz_1e21_V_per_m2": 3.33, "asymmetry": 0.0, "Vzz_axis": "along c", "isotope": "115In", "quadrupole_coupling_size_MHz": 62.1, "highest_NQR_line_MHz": 10.3}, "S1": {"Vzz_1e21_V_per_m2": -4.36, "asymmetry": 0.0, "isotope": "33S", "quadrupole_coupling_size_MHz": 7.31, "highest_NQR_line_MHz": 3.66}, "S2": {"Vzz_1e21_V_per_m2": -1.62, "asymmetry": 0.0, "isotope": "33S", "quadrupole_coupling_size_MHz": 2.72, "highest_NQR_line_MHz": 1.36}, "S3": {"Vzz_1e21_V_per_m2": 4.47, "asymmetry": 0.0, "isotope": "33S", "quadrupole_coupling_size_MHz": 7.5, "highest_NQR_line_MHz": 3.75}, "S4": {"Vzz_1e21_V_per_m2": -5.5, "asymmetry": 0.0, "isotope": "33S", "quadrupole_coupling_size_MHz": 9.23, "highest_NQR_line_MHz": 4.61}, "S5": {"Vzz_1e21_V_per_m2": 4.96, "asymmetry": 0.0, "isotope": "33S", "quadrupole_coupling_size_MHz": 8.32, "highest_NQR_line_MHz": 4.16}}}, "ground_state": {"method": "r²SCAN+rVV10", "program": "dft", "energy_above_hull_meV_per_atom": 86, "magnetic_order": "none"}, "notes_on_the_results": {"notes": ["By Löwdin's projections, In1's p orbital along the axis of Vzz holds 0.53 electrons, and the two across it 0.52 each on average; In2's p orbital along the axis of Vzz holds 0.52 electrons, and the two across it 0.52 each on average. These counts move charge from anions to cations, so they compare only between sites with like neighbours, and to about 0.03 electron. In our tests an imbalance of under 0.2 electron followed the gradient poorly.", "The remaining notes are on the crystal's structure and ground state.", "In r²SCAN+rVV10, a gap as narrow as this crystal's is often half the real one, or less."]}, "run_times": {"this_property": ["r²SCAN+rVV10 single point with electric field gradients (9 atoms, 200 k-points): 22 s on 4 vCPUs (AMD EPYC).", "r²SCAN+rVV10 single point (9 atoms, 200 k-points): 22 s on 4 vCPUs (AMD EPYC).", "Together these used 2.9 vCPU-minutes."]}}